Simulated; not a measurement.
{"formula": "C16H14Cl2CuN4S2", "space_group": "P2_1/c", "property": "electric field gradients and quadrupole couplings", "method": {"name": "r²SCAN+rVV10", "program": "dft", "known_error": "In our tests on 74 crystals, none a known magnet or with a U, 83 quadrupole couplings lay typically 10% from the measured ones, but small ones can be far off, and in four salts with nearly degenerate d orbitals Fe's Mössbauer splittings were mostly 1.6 to 3 times too large."}, "notes": ["The gradients are for atoms at rest. Vzz is the tensor's principal value of largest size. A coupling is the size of eQVzz/h, for the isotope's tabulated quadrupole moment Q (Stone, IAEA, INDC(NDS)-0833, 2021). A site's number counts its element's sites in the structure's order.", "The gradients are those of the magnetic state, whose order, uneven filling of the orbitals or slight distortion can give a site a gradient or an asymmetry that the structure's symmetry forbids. Where it makes a site's atoms differ, the largest is given. An NQR line leaves out the hyperfine field of that order, which would split it.", "Our tests had no ²H, and no ¹⁴N in a molecule. Where water or a CH₃, NH₃ or NH₄ group turns, a measured coupling is an average, and can be far smaller.", "The remaining notes are on the crystal's structure and ground state.", "r²SCAN binds monovalent Cu in halides too weakly against divalent Cu and the metal, by 0.3 to 0.5 eV for each Cu atom in our tests against measurement. So it makes the real CuCl, CuBr and CuI unstable, and halides with less Cu too stable.", "Without a U, the gap in r²SCAN+rVV10 of a compound with moments on an open d shell can be several times too narrow.", "r²SCAN+rVV10 can choose the wrong magnetic order, or give one to a crystal that really has none."], "caution": "Some of these results are doubtful; see the notes after them.", "values": {"sites": {"Cu": {"Vzz_1e21_V_per_m2": -1.97, "asymmetry": 0.66, "Vzz_axis": "at 90° to its shortest bond (to N)", "isotope": "63Cu", "quadrupole_coupling_size_MHz": 10.5, "highest_NQR_line_MHz": 5.62}, "C1": {"Vzz_1e21_V_per_m2": 2.63, "asymmetry": 0.07}, "C2": {"Vzz_1e21_V_per_m2": 3.55, "asymmetry": 0.82}, "C3": {"Vzz_1e21_V_per_m2": 4.01, "asymmetry": 0.55}, "C4": {"Vzz_1e21_V_per_m2": 1.79, "asymmetry": 0.54}, "C5": {"Vzz_1e21_V_per_m2": 3.27, "asymmetry": 0.33}, "C6": {"Vzz_1e21_V_per_m2": 2.56, "asymmetry": 0.58}, "C7": {"Vzz_1e21_V_per_m2": 3.05, "asymmetry": 0.1}, "C8": {"Vzz_1e21_V_per_m2": 2.86, "asymmetry": 0.12}, "N1": {"Vzz_1e21_V_per_m2": -4.91, "asymmetry": 0.34, "isotope": "14N", "quadrupole_coupling_size_MHz": 2.43, "highest_NQR_line_MHz": 2.03}, "N2": {"Vzz_1e21_V_per_m2": -9.4, "asymmetry": 0.11, "isotope": "14N", "quadrupole_coupling_size_MHz": 4.64, "highest_NQR_line_MHz": 3.61}, "H1": {"Vzz_1e21_V_per_m2": 2.96, "asymmetry": 0.07, "isotope": "2H", "quadrupole_coupling_size_MHz": 0.205, "highest_NQR_line_MHz": 0.157}, "H2": {"Vzz_1e21_V_per_m2": 2.74, "asymmetry": 0.08, "isotope": "2H", "quadrupole_coupling_size_MHz": 0.189, "highest_NQR_line_MHz": 0.146}, "H3": {"Vzz_1e21_V_per_m2": 2.75, "asymmetry": 0.07, "isotope": "2H", "quadrupole_coupling_size_MHz": 0.19, "highest_NQR_line_MHz": 0.146}, "H4": {"Vzz_1e21_V_per_m2": 2.62, "asymmetry": 0.04, "isotope": "2H", "quadrupole_coupling_size_MHz": 0.181, "highest_NQR_line_MHz": 0.138}, "H5": {"Vzz_1e21_V_per_m2": 2.7, "asymmetry": 0.05, "isotope": "2H", "quadrupole_coupling_size_MHz": 0.186, "highest_NQR_line_MHz": 0.142}, "H6": {"Vzz_1e21_V_per_m2": 2.87, "asymmetry": 0.07, "isotope": "2H", "quadrupole_coupling_size_MHz": 0.198, "highest_NQR_line_MHz": 0.153}, "H7": {"Vzz_1e21_V_per_m2": 2.79, "asymmetry": 0.07, "isotope": "2H", "quadrupole_coupling_size_MHz": 0.193, "highest_NQR_line_MHz": 0.148}, "S": {"Vzz_1e21_V_per_m2": -21.1, "asymmetry": 0.85, "isotope": "33S", "quadrupole_coupling_size_MHz": 35.4, "highest_NQR_line_MHz": 19.8}, "Cl": {"Vzz_1e21_V_per_m2": 13.9, "asymmetry": 0.29, "isotope": "35Cl", "quadrupole_coupling_size_MHz": 27.4, "highest_NQR_line_MHz": 13.9}}}, "structure": {"cell": {"a": 8.546, "b": 9.897, "c": 12.091, "beta": 122.36}, "sites": [["Cu", "2a", 0, 0, 0], ["C", "4e", 0.0043, -0.0156, 0.6559], ["C", "4e", 0.0303, 0.5204, 0.7488], ["C", "4e", 0.158, 0.5965, 0.1952], ["C", "4e", 0.2319, 0.5934, 0.4054], ["C", "4e", 0.4311, 0.2179, 0.9248], ["C", "4e", 0.4698, 0.1368, 0.4647], ["C", "4e", 0.4798, 0.0924, 0.5779], ["C", "4e", 0.4905, 0.0431, 0.3872], ["N", "4e", 0.0803, 0.5211, 0.375], ["N", "4e", 0.2737, 0.6332, 0.3194], ["H", "4e", 0.0883, 0.5149, 0.9446], ["H", "4e", 0.149, 0.5811, 0.7704], ["H", "4e", 0.1901, 0.635, 0.1255], ["H", "4e", 0.3187, 0.2088, 0.8219], ["H", "4e", 0.3961, 0.1616, 0.9861], ["H", "4e", 0.4639, 0.1654, 0.6379], ["H", "4e", 0.479, 0.0763, 0.2974], ["S", "4e", 0.3783, 0.6299, 0.5715], ["Cl", "4e", 0.1349, 0.2041, 0.063]], "relaxed_in": "r²SCAN+rVV10", "starting_structure": "a measured one from the Crystallography Open Database"}, "ground_state": {"method": "r²SCAN+rVV10", "program": "dft", "energy_above_hull_meV_per_atom": 266, "magnetic_order": "ferromagnetic", "kind_of_order_is_decided_in_this_method": false}, "notes_on_the_results": {"notes": ["By Löwdin's projections, Cu's d orbitals hold 9.40 electrons, and dxy + dx²−y² − (dxz + dyz)/2 − dz² is −0.48, with z along the axis of Vzz. These counts move charge from anions to cations, so they compare only between sites with like neighbours, and to about 0.03 electron. A positive imbalance makes Vzz more positive, but uneven p orbitals, which aren't counted, often outweigh it.", "Where the asymmetry is near 1, Vzz's sign and axis say little.", "The remaining notes are on the crystal's structure and ground state.", "Its volume ends 6% smaller than in the measured structure from which it began. The calculation leaves out thermal and zero-point expansion.", "The magnetic order is undecided, since the lowest states are too close to rank with confidence. The spins lie 7.8 Å or more apart and hardly couple, so they would be paramagnetic at all but the lowest temperatures."]}, "run_times": {"this_property": ["r²SCAN+rVV10 single point with electric field gradients (78 atoms, 54 k-points, spin-polarised): 1.8 min on 16 vCPUs (AMD EPYC).", "r²SCAN+rVV10 single point (78 atoms, 54 k-points, spin-polarised): 2.3 min on 16 vCPUs (AMD EPYC).", "Together these used 66 vCPU-minutes."]}}